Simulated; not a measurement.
{"formula": "ZrRh3", "space_group": "Pm-3m", "property": "the elastic constants, and the bulk, shear and Young's moduli", "method": {"name": "small strains, starting from the crystal as relaxed in r²SCAN+D4", "program": "our DFT code", "run_in": "r²SCAN+D4", "as_run": ["Our DFT code strained the relaxed crystal, in r²SCAN+D4."], "in_general": "The cell is strained slightly along each independent direction, its atoms are relaxed, and the elastic constants are read from the stresses, in the ground state's own method and magnetic order. The moduli are Hill's means for a dense polycrystal at 0 K. They say how a perfect crystal gives at first, and nothing of when it yields or breaks. Our DFT code, VASP or ABINIT gives the forces and stresses, and our own scripts fit the constants to them. Outside our DFT code they also relax the atoms, and they correct VASP's stress for its cutoff."}, "notes": ["Our DFT code strained the relaxed crystal, in r²SCAN+D4."], "values": {"bulk_modulus_in_GPa": 236, "shear_modulus_in_GPa": 124, "Young's_modulus_in_GPa": 316}, "structure": {"cell": {"a": 3.919}, "sites": [["Zr", "1a", 0, 0, 0], ["Rh", "3c", 0, 0.5, 0.5]], "relaxed_in": "r²SCAN+D4", "starting_structure": "a measured one from the Crystallography Open Database"}, "notes_on_the_results": {"notes": ["Elastic constants in GPa (atoms relaxed under strains of about 2%): C₁₁ = 353, C₁₂ = 177, C₄₄ = 156.", "A polycrystal, by Hill's mean: bulk modulus 236 GPa, shear modulus 124 GPa, Young's modulus 316 GPa, Poisson's ratio 0.28.", "A scan of these strained cells with the program dftd4 found no sharp step in D4."]}, "run_times": {"this_calculation": ["Our DFT code, r²SCAN+D4 relaxation in a fixed cell for the elastic constants, 3 runs (4 atoms, 19×19×19 k-mesh, 1 step): 3 to 22 s each on 16 vCPUs, summing to 39 s.", "dftd4, D4 dispersion coefficients under strain (4 atoms): 1 s on 4 vCPUs (Intel Xeon).", "Together these used 10 vCPU-minutes."]}}